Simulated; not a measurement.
{"material": "amorphous Hf₈₂La₁₈ oxynitride with 32% N", "family": "amorphous high-κ oxides", "design": {"base": "Hf", "second": "La", "second_percent": 18, "third": null, "third_percent": 0, "fourth": null, "fourth_percent": 0, "nitrogen": 32}, "nominal_atomic_percent": {"Hf": 30.98, "La": 6.8, "N": 19.91, "O": 42.31}, "method": "One cell of this glass, which learned potentials quenched from the melt and DFT then relaxed. One cell's values scatter about the glass's. Springs kept the hot anions from pairing. So fast a quench leaves more disorder than a real glass has, and the composition may really crystallise or unmix. VASP then calculated the cells in r²SCAN+rVV10 at one k-point, without spin. A cell counts as relaxed if no force is over 0.15 eV/Å. A learned potential proposes how the ions follow a strain or a field, and directions in which it slides are pinned. That can leave one cell's modulus a fifth too high. The moduli are Voigt's averages, an upper bound. Neighbours are counted within 1.32 times the cation's usual distance to its three nearest anions, and their means are over the cations. The mean bond length averages each kind of bond's median. The formation energy is from the elements' crystals and molecules, whose runs had their own cutoff and k-meshes, with no correction. The electrons' responses are plain r²SCAN's. The spectrum is of independent electrons on a finer mesh, with the empty bands raised by HSE06's shift. Tauc's line is fitted where α is 30,000 to 200,000 per cm, and no gap is given where it ends well below the cells' lowest transitions. The index is at 633 nm, from ε∞ in a finite field, with that spectrum's dispersion.", "check_against_measurements": {"summary": "Against measurements on dense films and bulk glasses of oxides and oxynitrides, this method's mean error, and its root-mean-square error in a change, were: density 1% low and 5% (45 cases); Young's modulus 18% low and 21% (29 cases); index 1% high and 3% (34 cases); dielectric constant κ 3% low and 37% (76 cases); Tauc gap 13% low and 23% (31 cases, and 1 with no value). Over amorphous materials of all sorts, they were 1% high and 2% for 50 bond lengths, and 1% high and 13% for 53 coordination numbers. No formation energy or thermal conductivity was compared.", "properties": {"density": {"bar": "met", "least_change_taken_as_resolved": "12%"}, "Young's modulus": {"bar": "missed, with an error in a change of 21% (23% among films), against a bar of 11% and 64% for predicting no change", "least_change_taken_as_resolved": "26%"}, "refractive index": {"bar": "missed, with an error in a change of 4.1% among films, against a bar of 3.5% and 19% for predicting no change", "least_change_taken_as_resolved": "7%"}, "dielectric constant κ": {"bar": "missed, with an error in a change of 37% (45% among films), against a bar of 15% and 90% for predicting no change", "least_change_taken_as_resolved": "57%"}, "Tauc gap": {"bar": "missed, with an error in a change of 23%, against a bar of 9% and 39% for predicting no change", "least_change_taken_as_resolved": "26%"}, "mean bond length": {"bar": "missed, with an error in a change of 2.7% among films, against a bar of 2% and 22% for predicting no change", "least_change_taken_as_resolved": "4%"}, "mean coordination number": {"bar": "missed, with an error in a change of 13% (15% among films), against a bar of 10% and 69% for predicting no change", "least_change_taken_as_resolved": "17%"}}}, "atoms_in_the_cell": {"Hf": 30, "La": 7, "N": 19, "O": 42}, "density_g_per_cm3": 9.014, "youngs_modulus_gpa": 146.162, "mean_coordination": 6.054, "mean_bond_length_angstrom": 2.202, "formation_energy_ev_per_atom": -3.065, "static_dielectric_constant": 24.248, "refractive_index": 2.317, "tauc_gap_ev": 3.473, "bulk_modulus_gpa": 122.328, "shear_modulus_gpa": 56.179, "electronic_dielectric_constant": 5.091, "hse06_gap_between_levels_at_gamma_ev": 3.386, "failures": [], "structure_from_the_learned_potential": {"cubic_cell_side_angstrom": 11.061, "positions_angstrom": {"Hf": [[7.695, 0.503, 3.182], [1.874, 1.878, 1.331], [7.504, 7.547, 8.471], [8.627, 1.486, 7.549], [7.204, 6.266, 2.923], [5.413, 4.627, 8.229], [10.903, 10.669, 6.037], [4.205, 8.118, 8.454], [10.98, 0.018, 9.365], [1.92, 7.31, 5.559], [10.249, 0.435, 1.431], [7.264, 3.003, 4.948], [2.491, 5.44, 10.583], [10.336, 8.607, 3.342], [0.006, 2.344, 4.61], [9.62, 6.242, 0.09], [2.02, 10.338, 3.701], [4.038, 3.986, 1.725], [4.938, 6.172, 5.542], [8.607, 4.672, 8.02], [7.891, 8.267, 5.546], [2.871, 10.181, 6.914], [6.049, 10.982, 7.365], [1.187, 6.621, 2.059], [4.869, 1.053, 2.027], [9.414, 3.45, 2.393], [10.04, 5.656, 5.165], [1.881, 4.422, 6.899], [5.235, 8.879, 3.639], [10.899, 3.526, 10.072]], "La": [[3.129, 1.978, 9.388], [2.653, 9.539, 0.205], [5.536, 6.534, 0.179], [4.048, 2.243, 5.322], [7.791, 9.289, 0.456], [7.462, 2.198, 10.719], [0.22, 7.413, 8.571]], "N": [[2.431, 7.932, 7.463], [1.37, 9.321, 5.431], [7.021, 1.309, 6.222], [8.612, 1.675, 1.581], [6.354, 7.222, 4.548], [5.346, 6.557, 7.486], [0.714, 6.335, 10.997], [2.519, 3.515, 0.307], [9.424, 2.793, 8.921], [3.0, 5.871, 1.525], [0.385, 0.371, 4.192], [0.494, 5.901, 6.569], [0.706, 1.592, 10.458], [9.2, 10.034, 2.395], [9.591, 4.233, 0.522], [10.686, 4.256, 3.873], [8.59, 6.719, 6.884], [6.077, 1.795, 3.622], [3.307, 2.406, 2.818]], "O": [[8.945, 7.138, 4.002], [7.215, 5.662, 9.309], [9.469, 10.868, 10.732], [4.776, 9.4, 6.852], [3.953, 10.224, 2.654], [1.261, 10.954, 1.679], [3.483, 7.293, 10.181], [0.469, 6.864, 4.087], [6.862, 9.875, 4.298], [7.126, 0.611, 8.919], [3.02, 5.441, 5.552], [5.72, 4.283, 5.553], [7.93, 4.48, 3.454], [10.233, 1.593, 6.278], [8.823, 4.031, 6.111], [1.644, 2.838, 5.764], [9.012, 7.856, 9.809], [4.229, 0.885, 7.438], [10.075, 5.422, 9.197], [3.287, 0.063, 5.097], [8.9, 2.017, 4.091], [6.513, 11.024, 1.495], [9.606, 9.32, 5.223], [7.298, 9.212, 7.24], [10.249, 7.339, 1.745], [5.919, 8.121, 1.982], [3.739, 7.759, 4.577], [1.416, 8.587, 2.523], [3.451, 0.763, 0.391], [7.828, 6.735, 1.033], [9.638, 10.783, 7.836], [3.777, 3.65, 7.529], [1.527, 4.206, 8.927], [1.223, 0.113, 7.642], [5.632, 5.241, 2.225], [5.373, 2.662, 0.805], [0.092, 2.231, 2.285], [6.967, 3.39, 8.165], [3.481, 9.966, 9.095], [4.554, 4.722, 9.997], [6.086, 8.365, 9.759], [0.732, 9.402, 9.915]]}}, "structure_relaxed_by_dft": {"cubic_cell_side_angstrom": 11.02, "positions_angstrom": {"Hf": [[7.692, 0.526, 3.219], [1.865, 1.834, 1.361], [7.352, 7.513, 8.355], [8.604, 1.521, 7.479], [7.16, 6.346, 2.916], [5.442, 4.569, 8.168], [10.936, 10.75, 5.988], [4.057, 8.071, 8.565], [10.943, 0.05, 9.297], [1.931, 7.337, 5.509], [10.165, 0.511, 1.292], [7.216, 3.059, 4.895], [2.44, 5.261, 10.705], [10.404, 8.585, 3.164], [11.017, 2.467, 4.537], [9.525, 6.167, 0.047], [2.094, 10.321, 3.711], [4.107, 3.876, 1.802], [4.94, 6.245, 5.591], [8.684, 4.66, 7.955], [7.962, 8.367, 5.447], [2.9, 10.146, 6.939], [6.068, 10.931, 7.263], [0.898, 5.881, 2.33], [4.855, 0.964, 1.986], [9.276, 3.47, 2.28], [9.951, 5.711, 5.094], [1.892, 4.477, 6.94], [5.221, 8.896, 3.664], [10.861, 3.571, 10.106]], "La": [[3.121, 1.843, 9.364], [2.479, 9.391, 0.372], [5.535, 6.47, 0.166], [4.008, 2.208, 5.318], [7.741, 9.298, 0.386], [7.449, 2.305, 10.614], [10.933, 7.569, 8.229]], "N": [[2.357, 7.877, 7.468], [1.427, 9.384, 5.507], [7.042, 1.317, 6.1], [8.496, 1.674, 1.561], [6.368, 7.268, 4.584], [5.342, 6.555, 7.551], [0.502, 5.392, 0.292], [2.764, 3.324, 0.281], [9.499, 2.849, 8.778], [2.862, 5.609, 1.726], [0.632, 0.598, 4.253], [0.448, 5.888, 6.517], [0.624, 1.6, 10.504], [9.199, 10.04, 2.31], [9.085, 4.161, 0.365], [10.806, 4.476, 3.538], [8.669, 6.792, 6.812], [6.067, 1.881, 3.566], [3.297, 2.289, 2.853]], "O": [[8.915, 7.186, 3.902], [7.243, 5.606, 9.2], [9.335, 10.917, 10.58], [4.771, 9.305, 7.009], [3.914, 10.112, 2.577], [1.155, 10.928, 1.705], [3.325, 7.196, 10.301], [0.406, 6.937, 4.155], [6.849, 9.897, 4.359], [7.114, 0.625, 8.796], [3.026, 5.5, 5.579], [5.703, 4.337, 5.597], [7.979, 4.576, 3.501], [10.179, 1.657, 6.185], [8.912, 4.066, 6.012], [1.594, 2.977, 5.742], [8.884, 7.822, 9.718], [4.241, 0.854, 7.425], [10.102, 5.513, 9.142], [3.552, 10.937, 5.081], [8.911, 2.124, 4.021], [6.475, 10.842, 1.665], [9.678, 9.405, 5.078], [7.321, 9.206, 7.172], [10.395, 7.23, 1.641], [5.86, 8.012, 2.036], [3.763, 7.807, 4.622], [1.401, 8.663, 2.689], [3.385, 0.636, 0.443], [7.839, 6.823, 1.049], [9.657, 10.749, 7.741], [3.776, 3.614, 7.508], [1.533, 4.16, 8.962], [1.288, 0.226, 7.659], [5.709, 5.169, 2.157], [5.388, 2.507, 0.748], [0.019, 2.308, 2.192], [7.038, 3.357, 8.013], [3.372, 9.906, 9.165], [4.59, 4.717, 9.943], [6.021, 8.328, 9.742], [0.611, 9.341, 9.888]]}}, "run_times": ["melt and quench on the learned potential PET-MAD-S 1.6 (with VASP's single points, to correct its pressure), 6 runs (95 to 103 atoms): 4,774 to 10,873 s each on 4 vCPUs (AMD EPYC).", "r²SCAN+rVV10 relaxation in VASP, 6 runs (95 to 103 atoms): 472 to 3,443 s each on 16 vCPUs (AMD EPYC).", "r²SCAN response to a field in VASP, 4 runs (95 to 103 atoms): 1,804 to 2,807 s each on 16 vCPUs (AMD EPYC).", "r²SCAN+rVV10 force constants in VASP, 4 runs (95 to 103 atoms): 1,142 to 1,555 s each on 16 vCPUs (AMD EPYC).", "r²SCAN+rVV10 elastic constants in VASP, 6 runs (95 to 103 atoms): 1,685 to 6,091 s each on 16 vCPUs (AMD EPYC, Intel Xeon).", "HSE06 levels in VASP, 4 runs (95 to 103 atoms): 239 to 524 s each on 16 vCPUs (AMD EPYC).", "r²SCAN optical spectrum in VASP, 4 runs (95 to 103 atoms): 1,038 to 1,326 s each on 16 vCPUs (AMD EPYC)."]}